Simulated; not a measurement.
{"formula": "BaIr2P2", "space_group": "I4/mmm", "property": "Bader charges", "method": {"name": "r²SCAN, with Bader's analysis of the density", "program": "our DFT code", "known_error": "In our tests on over 100 crystals, our DFT code's and VASP's mean charges of an element differed by 0.01 e in the median, and by about 0.3 e at most, in perchlorates, where our DFT code's match a calculation with all the electrons."}, "notes": ["A Bader charge is not an oxidation state: in a salt it's usually smaller, and in an alloy it also counts how the atoms share the space.", "Our own script averages the atoms' charges, and gives any maximum of the density on a bond between two like atoms of a non-metal or metalloid to those atoms.", "Electrons between the atoms, as in an electride, count as an atom's unless the density has a maximum there.", "The values leave out spin–orbit coupling.", "The remaining notes are on the crystal's structure and ground state.", "A real form can lie above another if it is made at high pressure or temperature. DFT can also misrank two forms, as r²SCAN puts rutile above anatase, and hcp Co above bcc."], "structure": {"cell": {"a": 3.958, "c": 12.758}, "sites": [["Ba", "2a", 0, 0, 0], ["Ir", "4d", 0, 0.5, 0.25], ["P", "4e", 0, 0, 0.3504]], "relaxed_in": "r²SCAN", "starting_structure": "a measured one from the Crystallography Open Database"}, "values": {"mean_charges_e": {"Ba": 1.31, "Ir": -0.37, "P": -0.28}, "mean_basin_volumes_Å3": {"Ba": 25.6, "Ir": 18.7, "P": 18.4}}, "ground_state": {"method": "r²SCAN", "program": "our DFT code", "energy_above_hull_meV_per_atom": 28, "magnetic_order": "none"}, "notes_on_the_results": {"notes": ["The remaining notes are on the crystal's structure and ground state.", "The crystal lies 28 meV per atom above another structure of this formula, one from Alexandria in space group C2/c."]}, "run_times": {"this_property": ["Our DFT code, r²SCAN single point with Bader charges (5 atoms, 972 k-points): 15 s on 4 vCPUs (AMD EPYC)."]}}